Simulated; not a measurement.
{"formula": "OsSb2", "space_group": "Pnnm", "property": "the band gap as a Kohn–Sham gap plus an explicit derivative discontinuity", "method": {"name": "the GLLB-SC potential, starting from the crystal as relaxed in r²SCAN", "program": "GPAW 26.7.0", "run_in": "GLLB-SC", "in_general": "Kuisma and colleagues' potential (2010) models exact exchange, and jumps when an electron is added. It runs self-consistently on the ground state's structure, in any antiferromagnetic order, without spin–orbit coupling. Against measured gaps (Tran and Blaha's list, 2017), at measured cells, ours err by 0.35 eV without bias for 29 common s–p semiconductors. They average 0.8 eV too high for 19 wide-gap insulators, and 0.9 too low for four copper(I) compounds. GPAW gives the levels and the discontinuity, and our own scripts find the band edges. Any check in JDFTx uses pseudopotentials from an atomic solver of our own, since it can't read GPAW's files."}, "values": {"band_gap_in_GLLB-SC_in_eV": 0.45, "excess_of_the_least_direct_gap_over_the_band_gap_in_GLLB-SC_in_eV": 0.48}, "structure": {"cell": {"a": 5.967, "b": 6.723, "c": 3.243}, "sites": [["Os", "2a", 0, 0, 0], ["Sb", "4g", 0.1819, 0.3589, 0]], "relaxed_in": "r²SCAN", "starting_structure": "a measured one from the Crystallography Open Database"}, "notes_on_the_results": {"notes": ["Band gap in GLLB-SC, by GPAW, on the structure that r²SCAN gave: 0.45 eV, indirect, from the zone-boundary point k = (0.5, 0.5, 0.5) to a point near k = (0, 0, 0.27). The least direct gap is 0.92 eV, at a point near k = (0, 0.29, 0.26). Here k is in the reciprocal axes of the conventional cell.", "The Kohn–Sham levels lie 0.32 eV apart, and the derivative discontinuity raises the empty ones by 0.13 eV.", "Band gap in r²SCAN itself, by our DFT code in the ground state: 0.50 eV, indirect, from the zone-boundary point k = (0.5, 0.5, 0.5) to a point near k = (0, 0, 0.25)."]}, "run_times": {"this_calculation": ["GPAW, GLLB-SC ground state and band-edge search (6 atoms, 144 k-points): 1.9 min on 16 vCPUs (AMD EPYC)."]}}